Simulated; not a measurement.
{"formula": "Fe(SO4)2", "space_group": "P1", "property": "Bader charges", "method": {"name": "r²SCAN+U (U = 2.5 eV on Fe), with Bader's analysis of the density", "program": "our DFT code", "known_error": "In our tests on over 100 crystals, our DFT code's and VASP's mean charges of an element differed by 0.01 e in the median, and by about 0.3 e at most, in perchlorates, where our DFT code's match a calculation with all the electrons."}, "notes": ["Sites are numbered by element in the order of the structure's list, and are given only where an element's atoms differ by 0.05 e or more.", "A Bader charge is not an oxidation state: in a salt it's usually smaller, and in an alloy it also counts how the atoms share the space.", "Our own script averages the atoms' charges, and gives any maximum of the density on a bond between two like atoms of a non-metal or metalloid to those atoms.", "The remaining notes are on the crystal's structure and ground state.", "In our tests on oxides, the gap in r²SCAN with a U missed measured ones by 0.5 eV on average, and was about as often too wide as too narrow.", "r²SCAN+U can choose the wrong magnetic order, or give one to a crystal that really has none."], "caution": "The crystal's structure or ground state is in some doubt; see the notes after the results.", "structure": {"cell": {"a": 8.152, "b": 8.182, "c": 8.839, "alpha": 90.31, "beta": 117, "gamma": 119.34}, "sites": [["Fe", "1a", 0, 0, 0], ["Fe", "1a", 0.0045, 0.4941, 0.5173], ["Fe", "1a", 0.4075, 0.1999, 0.611], ["S", "1a", 0.198, 0.8017, 0.312], ["S", "1a", 0.2196, 0.8918, 0.8165], ["S", "1a", 0.4971, 0.6071, 0.8064], ["S", "1a", 0.5027, 0.3881, 0.3182], ["S", "1a", 0.9208, 0.3131, 0.8201], ["S", "1a", 0.9243, 0.1046, 0.3252], ["O", "1a", 0.0115, 0.3167, 0.3678], ["O", "1a", 0.0346, 0.6736, 0.3575], ["O", "1a", 0.0439, 0.7043, 0.6721], ["O", "1a", 0.084, 0.8296, 0.1412], ["O", "1a", 0.0867, 0.0705, 0.4692], ["O", "1a", 0.0948, 0.463, 0.9859], ["O", "1a", 0.1092, 0.9785, 0.8422], ["O", "1a", 0.307, 0.2338, 0.1517], ["O", "1a", 0.3288, 0.7257, 0.3124], ["O", "1a", 0.3426, 0.6378, 0.6573], ["O", "1a", 0.3487, 0.8629, 0.9797], ["O", "1a", 0.3726, 0.028, 0.7619], ["O", "1a", 0.377, 0.9944, 0.4526], ["O", "1a", 0.4302, 0.4006, 0.7675], ["O", "1a", 0.443, 0.3707, 0.4589], ["O", "1a", 0.4843, 0.6465, 0.9626], ["O", "1a", 0.5745, 0.5829, 0.3034], ["O", "1a", 0.6776, 0.3479, 0.3726], ["O", "1a", 0.7192, 0.7362, 0.8361], ["O", "1a", 0.7209, 0.9858, 0.3212], ["O", "1a", 0.7239, 0.3262, 0.7523], ["O", "1a", 0.8531, 0.1119, 0.8348], ["O", "1a", 0.9065, 0.0501, 0.1564], ["O", "1a", 0.9816, 0.3335, 0.682]], "relaxed_in": "r²SCAN+U (U = 2.5 eV on Fe)", "starting_structure": "a calculated one from the Alexandria database"}, "values": {"mean_charges_e": {"Fe": 2.08, "S": 4.1, "O": -1.29}, "charges_of_unlike_sites_e": {"O1": -1.36, "O2": -1.36, "O3": -1.35, "O4": -1.37, "O5": -1.27, "O6": -1.27, "O7": -1.33, "O8": -1.38, "O9": -0.98, "O10": -1.32, "O11": -1.15, "O12": -1.33, "O13": -1.25, "O14": -1.32, "O15": -1.27, "O16": -1.04, "O17": -1.2, "O18": -1.36, "O19": -1.37, "O20": -1.18, "O21": -1.32, "O22": -1.35, "O23": -1.38, "O24": -1.35}, "mean_basin_volumes_Å3": {"Fe": 7.5, "S": 3.5, "O": 15.6}}, "ground_state": {"method": "r²SCAN+U", "program": "our DFT code", "energy_above_hull_meV_per_atom": 102, "magnetic_order": "ferrimagnetic"}, "notes_on_the_results": {"notes": ["The basins leave out 5% of the cell, where the density is under 0.001 electrons per bohr³.", "The remaining notes are on the crystal's structure and ground state.", "The crystal's relaxation began in space group R3 with 33 atoms in the primitive cell, and didn't keep that symmetry."]}, "run_times": {"this_property": ["Our DFT code, r²SCAN+U single point with Bader charges (33 atoms, 108 k-points, spin-polarised): 3.0 min on 16 vCPUs (AMD EPYC)."]}}